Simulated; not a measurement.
{"material": "amorphous Zr₉₂Hf₈ oxide", "nominal_atomic_percent": {"Hf": 2.67, "O": 66.67, "Zr": 30.67}, "how_its_cells_were_made": "The learned potential PET-MAD-S 1.6 cooled 6 melts of about 100 atoms (starting temperature 3500 to 4200 K) at 80 to 280 K/ps, with its pressure corrected to DFT's, to 45% of their starting temperature, and then to 300 K in a few ps. VASP, in r²SCAN+rVV10 without spin, then relaxed each glass's atoms and volume at 0 K. Springs kept the hot anions from pairing. So fast a quench leaves more disorder than a real glass has, and the composition may really crystallise or unmix.", "cell": "Number 5 of 6. One cell's values scatter about the glass's.", "atoms_in_the_cell": {"Hf": 2, "O": 66, "Zr": 31}, "structure": {"method": "A learned potential's quench, last relaxed in r²SCAN+rVV10 by our DFT code.", "cubic_cell_side_angstrom": 10.886, "positions_angstrom": {"Hf": [[2.07, 2.6, 3.84], [4.22, 1.29, 6.03]], "O": [[7.65, 4.78, 10.8], [1.31, 3.48, 7.75], [3.29, 3.32, 2.4], [8.96, 5.18, 2.9], [10.69, 0.16, 8.39], [9.08, 10.37, 2.54], [8.2, 3.49, 5.17], [1.82, 5.86, 5.97], [5.97, 3.62, 2.78], [0.25, 2.6, 5.11], [3.61, 8.07, 7.32], [6.15, 0.79, 2.43], [9.58, 0.2, 0.04], [3.53, 1.08, 4.13], [6.94, 6.52, 1.8], [0.17, 6.08, 0.98], [2.09, 4.22, 0.02], [10.25, 5.17, 8.41], [3.85, 5.5, 8.49], [4.44, 8.98, 10.29], [0.83, 1.55, 10.86], [3.13, 3.16, 5.42], [4.3, 7.31, 4.68], [9.18, 8.75, 4.89], [4.05, 2.56, 7.8], [9.45, 7.71, 2.23], [0.98, 4.21, 3.14], [8.43, 2.29, 10.11], [6.55, 3.9, 8.42], [5.54, 1.05, 10.73], [0.92, 8.41, 6.36], [7.82, 5.93, 8.22], [6.77, 1.27, 8.19], [1.17, 8.98, 3.5], [9.58, 7.96, 7.79], [5.0, 4.94, 6.14], [2.05, 9.41, 9.13], [1.2, 0.94, 3.01], [5.61, 6.7, 9.76], [7.73, 9.71, 9.79], [5.9, 10.78, 5.27], [4.31, 9.05, 2.47], [5.06, 3.59, 0.03], [1.97, 6.7, 2.99], [10.04, 4.16, 10.74], [5.88, 2.44, 5.72], [3.13, 9.5, 5.09], [2.32, 6.9, 0.18], [9.93, 5.93, 5.23], [1.46, 6.67, 8.59], [4.36, 10.48, 7.2], [6.65, 8.54, 4.23], [10.87, 0.17, 5.62], [2.2, 0.89, 6.8], [10.66, 8.79, 0.08], [8.33, 10.59, 7.12], [6.33, 7.83, 7.25], [4.37, 5.94, 1.86], [8.5, 7.38, 10.59], [9.76, 2.38, 2.65], [3.69, 0.58, 1.53], [6.82, 9.25, 1.63], [8.37, 0.82, 4.62], [6.85, 6.08, 4.44], [1.84, 9.73, 1.14], [9.2, 2.38, 7.58]], "Zr": [[2.43, 5.09, 1.78], [5.78, 5.76, 7.77], [2.98, 4.37, 7.01], [7.13, 10.44, 3.54], [6.32, 4.15, 4.62], [0.89, 7.99, 1.66], [5.42, 2.39, 9.19], [3.38, 7.55, 9.39], [5.14, 10.16, 0.77], [0.41, 1.83, 7.07], [10.0, 4.07, 4.16], [8.57, 0.55, 9.04], [2.27, 7.58, 4.79], [2.75, 10.37, 3.04], [5.81, 5.46, 0.43], [10.22, 0.62, 3.72], [8.98, 5.88, 1.02], [2.41, 9.78, 7.2], [4.94, 2.25, 1.65], [0.84, 5.38, 10.04], [8.58, 4.12, 9.01], [10.02, 2.23, 0.61], [0.8, 10.46, 10.4], [7.8, 7.89, 8.75], [7.64, 1.65, 6.29], [0.13, 6.49, 7.08], [9.9, 9.54, 6.49], [5.15, 8.93, 5.95], [5.44, 7.4, 2.97], [8.72, 9.24, 0.77], [8.57, 7.04, 4.03]]}}, "density": {"method": "The volume that VASP's r²SCAN+rVV10 gave after the learned potential's quench.", "known_error": "It was 4% from the measured density (root mean square) in 45 oxide glasses and dense films.", "g_per_cm3": 5.46}, "thermal_conductivity": {"method": "Calculated by the harmonic theory of Allen and Feldman, in r²SCAN+rVV10 without spin, by our plane-wave PAW DFT code. That relaxed the cell's atoms again at its volume, to 0.003 eV/Å, and found its force constants by perturbation theory, at 500 eV and Γ. They were interpolated to 4×4×4 wavevectors, with the long-ranged forces of the Born charges. A mode's diffusivity sums its couplings to the others by the heat flux, and we gave that sum's delta function a Gaussian's standard deviation of 1.1 meV, which is four spacings of the lower half of the modes. The modes have Bose–Einstein statistics, and the structure is frozen at every temperature. Anharmonicity, the long free paths of sound waves, any electrons' heat and a film's interfaces are left out.", "known_error": "It usually reads low, and it failed its check on films. For about 55 bulk oxide glasses at room temperature, it gave a median 0.8 of the measured value, and 0.65 to 1.1 for eight in ten. About a quarter of those were measured as diffusivities, which we multiplied by our own heat capacities. For 19 oxide and nitride films the median was 0.8 too, but that range was 0.5 to 1.6, and it predicted the changes between one laboratory's films no better than assuming none. In–Zn and In–Ga–Zn oxides read 0.45 to 0.75, and no oxide of Hf or Zr could be checked. Other temperatures are nearly unchecked, and the cold values can be much lower still, as Si₃N₄'s was at 100 K.", "cautions": ["Some of these results are doubtful; see the notes after them."], "at_300_k_w_per_m_k": 0.982, "along_x_y_and_z_at_300_k_w_per_m_k": [0.943, 1.05, 0.95], "by_temperature_w_per_m_k": {"100 K": 0.477, "150 K": 0.676, "200 K": 0.816, "250 K": 0.913, "300 K": 0.982, "400 K": 1.07, "500 K": 1.11, "600 K": 1.14}, "notes_on_the_results": {"cautions": ["In this cell, some interpolated modes away from Γ are imaginary, and are left out."]}}, "dielectric_response": {"method": "Perturbation theory in r²SCAN+rVV10 by our DFT code, on a shifted 2×2×2 mesh, with the ions' part from the harmonic modes at Γ. One soft mode can dominate that part in a cell.", "known_error": "These weren't themselves checked against measurements. In 356 oxide cells both constants were a median 2% above those of a method in VASP, whose static constant erred by about 25% against measured oxides. That one was 1.6 to 1.8 times too high for five of nine films with much La or Zr, and only 0.4 to 0.6 of the four highest measured constants, those of Nb₂O₅, SrTa₂O₆, LaLuO₃ and a bismuth borate.", "electronic_dielectric_constant": 4.5, "static_dielectric_constant": 21.8, "mean_born_charges_e": {"Hf": 4.98, "O": -2.56, "Zr": 5.13}}, "notes_on_the_results": {"remarks": ["2 of the 6 melts showed Bragg peaks at first, and ended amorphous only when cooled again, faster."]}, "run_times": ["r²SCAN+rVV10 relaxation, perturbation theory with a field and Allen–Feldman sums in our DFT code (99 atoms): 497 s on 16 vCPUs (AMD EPYC)."]}